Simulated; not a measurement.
{"formula": "CdGa4Sb4Se", "space_group": "R3m", "property": "a calculation that gave no result", "of": {"calculation": "a switching path"}, "method": {"name": "a switching path, for the crystal as relaxed in r²SCAN+rVV10", "program": "The DFT code for the ground state"}, "notes": ["The remaining notes are on the crystal's structure and ground state.", "The ground state's two gaps alone don't show whether spin–orbit coupling has inverted the bands.", "With spin–orbit coupling a gap in r²SCAN+rVV10 is usually too narrow, unless the bands are inverted, so it needn't be nearer the real one than the gap without."], "caution": "The crystal's structure or ground state is in some doubt; see the notes after the results.", "structure": {"cell": {"a": 4.312, "c": 53.007}, "sites": [["Cd", "3a", 0, 0, 0], ["Ga", "3a", 0, 0, 0.1981], ["Ga", "3a", 0, 0, 0.3986], ["Ga", "3a", 0, 0, 0.5979], ["Ga", "3a", 0, 0, 0.7982], ["Sb", "3a", 0, 0, 0.1481], ["Sb", "3a", 0, 0, 0.5479], ["Sb", "3a", 0, 0, 0.7481], ["Sb", "3a", 0, 0, 0.9478], ["Se", "3a", 0, 0, 0.3526]], "relaxed_in": "r²SCAN+rVV10", "starting_structure": "a calculated one, made by putting other elements into a structure from the Materials Project or the Crystallography Open Database and relaxing it with the learned potential PET-OMat"}, "ground_state": {"method": "r²SCAN+rVV10", "program": "dft", "energy_above_hull_meV_per_atom": 7, "magnetic_order": "none"}, "notes_on_the_results": {"notes": ["The polarisation would be the change from a reference, a non-polar structure halfway to the reversed crystal, and each one that DFT was given couldn't be relaxed, or changed too far as it relaxed. The search found only far references, which take a large shear, or a shift of over 1.2 Å for some atom or 0.56 Å as a root mean square. A real crystal may well not switch by so long a route.", "The remaining notes are on the crystal's structure and ground state.", "In r²SCAN+rVV10, a gap as narrow as this crystal's is often half the real one, or less."]}, "run_times": {"this_calculation": ["r²SCAN+rVV10 relaxation, 3 runs (10 atoms): from 22 s (192 k-points, 9 steps) to 79 s (405 k-points, 19 steps) on 16 vCPUs (AMD EPYC), summing to 2.2 min."]}}